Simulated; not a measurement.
{"formula": "Ta3VW2", "space_group": "P4/mmm", "property": "relaxed structure and formation energy", "method": {"name": "r²SCAN", "program": "dft", "known_error": "On magnetic metals in our tests, it missed measured formation enthalpies by 0.08 eV per atom and volumes by 2% on average. Its competing phases and elements may have used any of our builds. Put on one zero, their energies agreed within 0.13 meV per atom in nine of ten, but about one magnetic run in fifty ended in another state."}, "notes": ["A learned potential took the relaxation's first steps, and DFT finished it. No distortion of lower symmetry was looked for, except any that an order of spins or orbitals brings, so the crystal may be unstable against one.", "The values with spin–orbit coupling rest on a further run, with no atom moved and the spins started along c. All the others leave it out.", "The hull is built from a list of measured and predicted phases of these elements, in the same method. Most of those were relaxed by a learned potential and then loosely by DFT, which in a few left the potential's cell as it was.", "In our tests the cohesive energies of 22 transition metals missed by 0.4 eV per atom on average, and a compound carries its elements' errors in proportion.", "The states at the Fermi level are averaged over about 0.1 eV.", "A label such as Ta1 counts that element's sites, in the structure's order.", "The formation energy is relative to bcc Ta, bcc V and bcc W.", "Our list of phases has no other structure of this formula, so none was compared.", "r²SCAN can give a metal moments that are too large, or that the real one lacks, and can choose the wrong order."], "values": {"formation_energy_eV_per_atom": -0.067, "energy_above_hull_meV_per_atom": 52, "cohesive_energy_eV_per_atom": 7.48, "band_gap_eV": 0.0, "states_at_fermi_level_per_eV_per_atom": 0.92, "unenhanced_sommerfeld_coefficient_mJ_per_K2_per_mol_of_atoms": 2.16, "density_g_per_cm3": 15.96, "volume_Å3_per_atom": 16.67, "magnetic_order": "antiferromagnetic", "kind_of_order_is_decided_in_this_method": true, "net_moment_μB_per_formula_unit": 0.0, "formation_energy_with_spin_orbit_eV_per_atom": -0.067, "band_gap_with_spin_orbit_eV": 0.0, "states_at_fermi_level_with_spin_orbit_per_eV_per_atom": 0.89, "dimensions_of_bonding": 3, "is_polar": false, "nearest_neighbours_Å": {"Ta–W": 2.77, "Ta–V": 2.79}, "neighbours": {"Ta1": "8 W at 2.80 Å and 6 Ta (2 at 3.20 and 4 at 3.23 Å)", "Ta2": "4 W at 2.77 Å, 4 V at 2.79 Å and 6 Ta (2 at 3.20 and 4 at 3.23 Å)", "V": "8 Ta at 2.79 Å, 2 W at 3.17 Å and 4 V at 3.23 Å", "W": "8 Ta (4 at 2.77 and 4 at 2.80 Å), 1 V at 3.17 Å and 5 W (4 at 3.23 and 1 at 3.26 Å)"}, "lowest_mixture_of_other_formulas": [{"formula": "Ta2W", "space_group": "I4/mmm", "share_of_atoms": 0.333, "formation_energy_eV_per_atom": -0.079, "structure_is_from": "Alexandria"}, {"formula": "TaW", "space_group": "Imma", "share_of_atoms": 0.333, "formation_energy_eV_per_atom": -0.107, "structure_is_from": "OQMD"}, {"formula": "Ta2V3W", "space_group": "R-3m", "share_of_atoms": 0.333, "formation_energy_eV_per_atom": -0.171, "structure_is_from": "Alexandria"}], "energy_above_that_mixture_meV_per_atom": 52}, "structure": {"cell": {"a": 3.229, "c": 9.597}, "sites": [["Ta", "1a", 0, 0, 0], ["Ta", "2g", 0, 0, 0.3335], ["V", "1d", 0.5, 0.5, 0.5], ["W", "2h", 0.5, 0.5, 0.1697]], "relaxed_in": "r²SCAN", "before_relaxation": {"source": "a calculated one from the Alexandria database", "space_group": "P4/mmm", "cell": {"a": 3.227, "c": 9.632}, "sites": [["Ta", "1a", 0, 0, 0], ["Ta", "2g", 0, 0, 0.3366], ["V", "1d", 0.5, 0.5, 0.5], ["W", "2h", 0.5, 0.5, 0.1703]]}}, "run_times": {"relaxation_and_ground_state": ["The learned potential PET-OMat, first guess at the structure, which DFT may not use (6 atoms): 9 s on 4 vCPUs (AMD EPYC).", "r²SCAN single point, 14 runs: from 6 s (6 atoms, 324 k-points, light settings) to 37 s (12 atoms, 192 k-points, spin-polarised, light settings) on 4 vCPUs, summing to 4.2 min.", "r²SCAN single point, 4 runs (spin-polarised): from 11 s (24 atoms, 81 k-points, light settings) to 23 s (24 atoms, 96 k-points, light settings) on 16 vCPUs (AMD EPYC), summing to 73 s.", "r²SCAN relaxation, 5 runs (spin-polarised): from 11 s (6 atoms, 384 k-points, 5 steps) to 26 s (12 atoms, 243 k-points, 6 steps) on 16 vCPUs, summing to 70 s.", "r²SCAN single point with band energies (12 atoms, 512 k-points, bands at 127 k-points, spin-polarised): 27 s on 16 vCPUs (AMD EPYC).", "r²SCAN single point with density of states (12 atoms, 147 k-points, 1,176-point k-mesh for the density of states, spin-polarised): 19 s on 16 vCPUs (AMD EPYC).", "r²SCAN+SOC single point with density of states (12 atoms, 147 k-points, 1,176-point k-mesh for the density of states): 42 s on 16 vCPUs (AMD EPYC).", "Together these used 79 vCPU-minutes."]}}